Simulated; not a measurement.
{"formula": "KBa2O", "space_group": "Cmme", "property": "band gap", "method": {"name": "HSE06, without phonons or spin–orbit coupling", "program": "dft", "known_error": "In our tests HSE06 closed several narrow gaps, of up to 0.3 eV, and an optical one of 0.75 eV. A zero can also be false where the real crystal has a lower symmetry."}, "notes": ["The calculation keeps the crystal's symmetry, so it could miss a gap that needs orbitals or charges to order, or atoms to pair."], "caution": "The crystal's structure or ground state is in some doubt; see the notes after the results.", "structure": {"cell": {"a": 6.49, "b": 19.47, "c": 6.919}, "sites": [["K", "4g", 0, 0.25, 0.2707], ["Ba", "8m", 0, 0.0677, 0.8036], ["O", "4a", 0.25, 0, 0]], "relaxed_in": "r²SCAN+rVV10", "starting_structure": "a calculated one, made by putting other elements into a structure from the Materials Project or the Crystallography Open Database and relaxing it with the learned potential PET-OMat"}, "values": {"band_gap_eV": 0.0}, "ground_state": {"method": "r²SCAN+rVV10", "program": "dft", "energy_above_hull_meV_per_atom": 23, "band_gap_eV": 0.0, "magnetic_order": "none", "kind_of_order_is_decided_in_this_method": false}, "notes_on_the_results": {"notes": ["The remaining notes are on the crystal's structure and ground state.", "A rougher run with a net moment of 1 μB held in the primitive cell lay 10.8 meV per atom lower, so a state with moments probably lies lower."]}, "run_times": {"this_property": ["HSE06 single point with band energies (8 atoms, 36 k-points, bands at 7 k-points): 12 s on 16 vCPUs (AMD EPYC 9R45)."]}}